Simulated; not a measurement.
{"formula": "BaSnF4", "space_group": "P4/nmm", "property": "electric field gradients and quadrupole couplings", "method": {"name": "r²SCAN+rVV10", "program": "dft", "known_error": "In our tests on 74 crystals, 83 quadrupole couplings of various elements lay typically 10% from the measured ones, and within 25% four times in five, though small ones can be far off."}, "notes": ["The gradients are for atoms at rest. Vzz is the tensor's principal value of largest size. A coupling is the size of eQVzz/h, for the isotope's tabulated quadrupole moment Q (Stone, IAEA, INDC(NDS)-0833, 2021). A site's number counts its element's sites in the structure's order.", "Spin–orbit coupling is left out, which can move the gradients at and beside Sn. In our tests it moved some heavy elements' by next to nothing, and Bi's in Bi₂Se₃ by over half.", "The remaining notes are on the crystal's structure and ground state.", "The gap of a halide in r²SCAN+rVV10 is typically 25 to 35% too narrow, by our tests."], "structure": {"origin_choice": 2, "cell": {"a": 4.307, "c": 10.823}, "sites": [["Ba", "2c", 0.25, 0.25, 0.1367], ["Sn", "2c", 0.25, 0.25, 0.6199], ["F", "2a", 0.75, 0.25, 0], ["F", "2c", 0.25, 0.25, 0.8116], ["F", "4f", 0.75, 0.25, 0.3186]], "relaxed_in": "r²SCAN+rVV10", "starting_structure": "a calculated one from the Materials Project"}, "values": {"sites": {"Ba": {"Vzz_1e21_V_per_m2": 2.14, "asymmetry": 0.0, "Vzz_axis": "along c", "isotope": "137Ba", "quadrupole_coupling_size_MHz": 12.2, "highest_NQR_line_MHz": 6.1}, "Sn": {"Vzz_1e21_V_per_m2": -26.0, "asymmetry": 0.0}, "F1": {"Vzz_1e21_V_per_m2": 0.21, "asymmetry": 0.0}, "F2": {"Vzz_1e21_V_per_m2": 7.96, "asymmetry": 0.0}, "F3": {"Vzz_1e21_V_per_m2": 6.38, "asymmetry": 0.24}}}, "ground_state": {"method": "r²SCAN+rVV10", "program": "dft", "energy_above_hull_meV_per_atom": 0, "magnetic_order": "none"}, "run_times": {"this_property": ["r²SCAN+rVV10 single point with electric field gradients (12 atoms, 196 k-points): 9 s on 4 vCPUs (AMD EPYC)."]}}